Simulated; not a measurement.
{"formula": "AgCoPO4", "space_group": "I-4", "property": "magnetic ground state among collinear orders", "method": {"name": "r²SCAN+U (U = 2.3 eV on Co)", "program": "dft", "known_error": "On oxides and halides with a U in our tests, it told rightly whether a magnet has a net moment or is an antiferromagnet in 158 of 184, missed measured ordered moments by 0.3 μB on average, and gave an order to 10 of 11 that really have none. Its competing phases and elements may have used any of our builds. Put on one zero, their energies agreed within 0.13 meV per atom in nine of ten, but about one magnetic run in fifty ended in another state."}, "notes": ["The moments are spins alone, and a site's is that within a sphere whose radius is about 0.4 of its atom's shortest bond.", "In our tests on oxides, the gap in r²SCAN with a U missed measured ones by 0.5 eV on average, and was about as often too wide as too narrow."], "caution": "Some of these results are doubtful; see the notes after them.", "structure": {"cell": {"a": 5.193, "c": 7.44}, "sites": [["Ag", "2a", 0, 0, 0], ["Co", "2b", 0, 0, 0.5], ["P", "2c", 0, 0.5, 0.25], ["O", "8g", 0.1382, 0.2962, 0.3661]], "relaxed_in": "r²SCAN+U (U = 2.3 eV on Co)", "starting_structure": "a calculated one from the Alexandria database"}, "values": {"magnetic_order": "antiferromagnetic", "kind_of_order_is_decided_in_this_method": true, "net_moment_μB_per_formula_unit": 0.0, "site_moments_μB": {"Co": [2.53, -2.53]}, "list_of_orders": [{"order": "the ground state's order (spins opposed in none of the Co–Co pairs at 5.19 Å, all at 5.23 Å and none at 7.44 Å)", "energy_meV_per_magnetic_atom": -0.7}, {"order": "spins opposed in half of the Co–Co pairs at 5.19 Å, half at 5.23 Å and all at 7.44 Å", "energy_meV_per_magnetic_atom": -0.4}, {"order": "spins opposed in all of the Co–Co pairs at 5.19 Å, half at 5.23 Å and all at 7.44 Å", "energy_meV_per_magnetic_atom": -0.4}, {"order": "spins opposed in none of the Co–Co pairs at 5.19 Å, half at 5.23 Å and all at 7.44 Å", "energy_meV_per_magnetic_atom": -0.4}, {"order": "parallel spins", "energy_meV_per_magnetic_atom": 0}]}, "ground_state": {"method": "r²SCAN+U", "program": "dft", "energy_above_hull_meV_per_atom": 23}, "notes_on_the_results": {"notes": ["By their coarse meshes of k-points, the list's energies can be several meV off.", "The lowest orders that were compared lie within 1 meV per magnetic atom of each other, so in this method the crystal would order only below about 10 K, if at all, unless other pairs of spins couple more strongly.", "The crystal lies 23 meV per atom above another structure of this formula, a measured one (COD 1007137) in space group P-1.", "Spins are parallel out to 5.19 Å, and opposed in all of the Co–Co pairs at 5.23 Å and in none at 7.34 Å. The spins form alternating (001) layers, 3.7 Å apart.", "This is the lowest state found from seven collinear starts. The list's distances and energies, per Co, are from rougher runs with fewer k-points, on the structure relaxed from parallel spins. With the full k-points, and relaxed only where that promised a gain, this state lies 0.7 meV per Co below parallel spins. Relaxing this order promised next to no gain, so its structure is the one to which the parallel start relaxed. The list leaves out further states, from −0.4 up.", "The electrons with a U may settle in several states, and this is the lowest that a search found in this cell."]}}